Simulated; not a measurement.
{"material": "amorphous SiO₂/largely crystalline HfO₂ with an oxide layer of 75% Ta and 25% Ba", "family": "dipole layers between amorphous silica and largely crystalline hafnia", "design": {"dopant": "Ta", "codopant": "Ba", "share": 25}, "added_cations_1e14_per_cm2": {"Ba": 1.81, "Ta": 5.44}, "method": "Learned potentials made this structure. NEP89 quenched the two films, and PET-MAD relaxed them, and then, with every mass set to 25 u, melted the middle of the stack at 5000 K, held it at 3200 K for 4.5 ps, cooled it to 1400 K in 9 ps and then to 100 K, and relaxed it. r²SCAN at 500 eV (PAW, Γ point, dipole correction) then relaxed it for up to 12 steps, towards 0.12 eV/Å. Atoms tagged 0 stayed where the potentials put them, and those tagged 2 moved as one body. The undoped stacks' and crystalline oxides' values were calculated beforehand in the DFT code, with the same PAW files. A threshold shift is the vacuum step of a blank, which is the same stack with a layer of HfO₂, less this stack's.", "check_against_measurements": "This method missed its check: for six elements, differences between mean shifts were 0.32 V off, where 0.25 was allowed and predicting no change gives 0.44. That supports a large change's direction, and not its size. The other quantities are unchecked. No measured shift was compared for Ba.", "limits": "There is no silicon channel, gate metal or fixed charge, and the layer was put at the interface by hand. The potentials have no explicit long-range electrostatics. PET-MAD's energies favour large dipoles more than r²SCAN's do, so it probably exaggerates differences between layers. The slab's free faces can set its gap. The melt's height is fixed by an assumed volume for each oxide, which the added thickness mostly repeats.", "note": "This is one small glass. Its step scatters from glass to glass by 0.6 to 1.2 V, depending on the layer, so only the mean of many is a prediction. A state's shares are as the DFT code divides it among the atoms, and another division would give other shares.", "zero_of_the_shifts": "The blank only adds HfO₂ to HfO₂, which should shift nothing, yet its vacuum step lies 0.26 ± 0.05 V from that of the stack with no layer, for an unknown cause. So the zero of these shifts is unsure by about that much, and those from the blank were mostly more negative than the measured ones.", "threshold_shift_of_all_cells_V": {"mean": -0.51, "standard_error": 0.082, "cells": 127, "mean_from_the_stack_with_no_layer": -0.246}, "r2SCAN": {"vacuum_step_hafnia_less_silica_eV": -1.168, "slab_gap_eV": 4.307, "highest_filled_state_shares": {"O": 0.96, "Si": 0.0, "Hf": 0.02, "Ba": 0.0, "Ta": 0.02}, "lowest_empty_state_shares": {"O": 0.35, "Si": 0.01, "Hf": 0.07, "Ba": 0.01, "Ta": 0.57}, "threshold_shift_V": -0.416, "largest_force_left_eV_per_angstrom": 0.08, "dopants": {"Ba": {"effective_coordination_number": 5.73, "oxygen_bond_angstrom": 2.694, "share_of_its_oxygens_on_Si": 0.5, "share_of_its_oxygens_on_Hf": 0.33}, "Ta": {"effective_coordination_number": 4.8, "oxygen_bond_angstrom": 1.929, "share_of_its_oxygens_on_Si": 0.2, "share_of_its_oxygens_on_Hf": 0.56}}, "Si_O_Si_bridges": 46, "oxygens_on_one_Si": 5, "O_O_bonds": 0}, "structure_from_the_learned_potentials": {"cell_angstrom": [10.5, 10.5, 30.0], "elements": "O O Si O O O O Si O O O Si O O O Si O Si Si O O O O O O O Si O Si Si O O O Si O O Si O Si O Si O O O O Si O O Si O Si O O O O Si O O Si O O Si Si O O Si Si O Si Si O O O Hf O Hf O Hf Hf Hf Hf Hf O O O O O Hf O O O O O O O Hf O Hf O Hf O Hf O O Hf O Hf O Hf O O O Hf O O O O Hf O O O O O Hf O Hf Hf O O O Hf O Hf O O O O Hf O Hf O O O O O O O Ba O Ta O Ba O O O O O O O O O O Ta Ta Ta Ta O O Ta", "tags": "0111011001111001111101001101100101010000011001100000110001111011000011011112221212222212111212112221222111221211112221221212112112111111222221211111111111111111111111111", "positions_angstrom": [[8.967, 6.445, 8.405], [3.464, 6.609, 17.148], [10.443, 7.01, 13.347], [5.325, 5.862, 10.282], [9.405, 0.626, 8.291], [8.83, 7.141, 12.985], [7.181, 4.11, 11.943], [9.169, 3.607, 6.536], [5.308, 5.463, 5.577], [0.859, 6.077, 12.342], [6.662, 8.82, 12.541], [7.441, 7.428, 12.098], [1.978, 10.3, 12.494], [7.286, 8.563, 8.169], [1.901, 3.538, 7.818], [8.674, 0.834, 12.049], [8.61, 10.306, 10.791], [1.973, 4.349, 9.253], [9.753, 10.292, 9.627], [2.807, 9.638, 10.01], [4.008, 9.13, 7.658], [3.497, 4.781, 9.287], [6.119, 5.39, 8.01], [0.86, 5.498, 9.078], [2.99, 1.604, 10.949], [5.386, 0.575, 11.516], [3.455, 10.267, 8.653], [9.149, 4.84, 10.462], [2.074, 0.265, 10.955], [6.698, 5.622, 6.458], [3.082, 10.198, 5.496], [0.595, 0.407, 10.301], [2.336, 0.606, 7.829], [6.064, 10.351, 12.773], [7.866, 4.524, 6.111], [9.954, 0.494, 12.961], [9.377, 0.523, 6.664], [7.292, 7.122, 6.102], [1.704, 3.716, 6.215], [3.676, 7.601, 5.362], [1.979, 0.696, 6.234], [7.404, 0.729, 13.047], [6.336, 6.312, 12.408], [3.804, 6.419, 7.542], [4.608, 0.813, 9.176], [0.707, 10.147, 13.496], [5.175, 3.186, 10.756], [8.884, 2.026, 6.212], [8.414, 7.812, 9.079], [9.402, 3.874, 8.121], [4.685, 5.792, 8.733], [0.396, 0.261, 6.087], [1.487, 3.877, 10.777], [2.909, 5.782, 14.655], [2.661, 4.949, 5.652], [9.754, 5.168, 9.026], [0.123, 4.007, 5.854], [9.925, 3.98, 12.682], [0.943, 4.416, 12.237], [4.638, 4.611, 12.836], [7.835, 7.523, 10.545], [7.172, 8.71, 6.535], [8.703, 3.798, 11.608], [0.473, 8.539, 13.434], [8.358, 9.813, 6.166], [4.127, 9.036, 6.041], [3.829, 6.07, 5.959], [2.122, 2.226, 5.658], [5.715, 4.753, 11.52], [4.611, 1.677, 10.601], [5.762, 9.239, 5.869], [9.768, 8.732, 9.19], [0.159, 6.419, 14.845], [7.464, 3.364, 18.749], [4.278, 4.077, 16.178], [3.849, 9.421, 23.103], [0.348, 5.54, 24.583], [2.096, 1.584, 24.207], [3.902, 8.221, 18.341], [7.345, 4.177, 23.113], [5.501, 5.615, 20.369], [2.098, 6.837, 24.211], [9.088, 5.587, 22.632], [7.35, 7.985, 24.638], [9.085, 0.336, 22.62], [0.347, 7.982, 24.634], [3.82, 9.73, 21.071], [0.347, 4.174, 23.109], [7.276, 9.819, 20.975], [1.853, 1.45, 18.62], [5.187, 4.142, 18.79], [5.6, 8.306, 22.822], [7.094, 4.761, 17.213], [2.096, 5.586, 22.628], [8.94, 7.214, 18.844], [0.238, 8.435, 18.949], [7.345, 2.732, 24.636], [7.347, 9.423, 23.104], [9.094, 3.06, 22.82], [9.135, 5.801, 20.378], [9.096, 8.307, 22.819], [0.346, 9.422, 23.105], [7.342, 0.29, 24.578], [0.291, 4.389, 20.956], [7.34, 8.434, 19.333], [0.428, 9.614, 20.914], [9.093, 1.586, 24.206], [5.596, 3.06, 22.822], [2.164, 0.293, 20.406], [5.599, 5.589, 22.63], [3.87, 1.629, 20.028], [5.466, 9.507, 18.991], [0.29, 3.037, 19.221], [0.772, 7.227, 17.409], [3.849, 0.287, 24.576], [2.099, 3.057, 22.817], [0.348, 2.73, 24.629], [9.308, 0.516, 20.614], [5.594, 0.337, 22.618], [3.848, 7.981, 24.634], [7.247, 4.357, 20.675], [2.098, 8.307, 22.819], [7.218, 6.894, 20.678], [5.599, 6.836, 24.216], [10.409, 2.305, 17.264], [3.571, 2.681, 18.256], [5.595, 1.583, 24.206], [9.264, 4.507, 18.839], [2.277, 9.145, 19.071], [0.339, 0.289, 24.576], [5.42, 0.376, 20.545], [7.837, 1.989, 17.222], [2.163, 5.529, 20.508], [9.044, 9.648, 19.246], [2.811, 1.694, 16.404], [4.932, 1.352, 17.398], [7.344, 5.54, 24.594], [9.096, 6.837, 24.215], [3.844, 2.729, 24.636], [3.847, 4.173, 23.11], [2.094, 0.334, 22.624], [3.664, 6.825, 19.95], [3.847, 5.539, 24.585], [0.531, 6.827, 20.281], [7.439, 9.242, 17.366], [1.043, 0.232, 14.948], [1.375, 4.46, 16.631], [8.488, 6.807, 16.277], [0.57, 1.62, 20.715], [5.352, 5.498, 16.977], [4.856, 10.112, 13.846], [4.384, 7.543, 13.625], [3.899, 4.535, 21.098], [8.926, 2.208, 19.697], [6.553, 1.486, 19.314], [8.785, 2.232, 11.261], [1.935, 3.717, 13.327], [5.876, 6.529, 15.582], [0.363, 9.931, 17.499], [6.264, 0.497, 15.629], [4.134, 2.14, 14.308], [5.758, 6.878, 18.483], [6.764, 0.538, 17.456], [3.596, 3.935, 14.225], [1.025, 0.958, 16.77], [1.698, 6.103, 16.172], [2.171, 4.047, 19.1], [3.854, 9.463, 16.466], [4.365, 0.574, 15.583]]}, "structure_after_r2SCAN": {"cell_angstrom": [10.5, 10.5, 30.0], "elements": "O O Si O O O O Si O O O Si O O O Si O Si Si O O O O O O O Si O Si Si O O O Si O O Si O Si O Si O O O O Si O O Si O Si O O O O Si O O Si O O Si Si O O Si Si O Si Si O O O Hf O Hf O Hf Hf Hf Hf Hf O O O O O Hf O O O O O O O Hf O Hf O Hf O Hf O O Hf O Hf O Hf O O O Hf O O O O Hf O O O O O Hf O Hf Hf O O O Hf O Hf O O O O Hf O Hf O O O O O O O Ba O Ta O Ba O O O O O O O O O O Ta Ta Ta Ta O O Ta", "tags": "0111011001111001111101001101100101010000011001100000110001111011000011011112221212222212111212112221222111221211112221221212112112111111222221211111111111111111111111111", "positions_angstrom": [[8.967, 6.445, 8.405], [3.376, 6.607, 17.057], [10.401, 6.993, 13.262], [5.306, 5.892, 10.271], [9.405, 0.626, 8.291], [8.784, 7.142, 12.951], [7.145, 4.107, 11.935], [9.169, 3.607, 6.536], [5.308, 5.463, 5.577], [0.792, 6.06, 12.24], [6.61, 8.813, 12.502], [7.4, 7.429, 12.07], [1.974, 10.29, 12.454], [7.286, 8.563, 8.169], [1.901, 3.538, 7.818], [8.643, 0.818, 12.041], [8.59, 10.302, 10.775], [1.963, 4.341, 9.25], [9.745, 10.291, 9.624], [2.805, 9.639, 10.005], [4.008, 9.13, 7.658], [3.483, 4.79, 9.289], [6.119, 5.39, 8.01], [0.86, 5.498, 9.078], [2.984, 1.617, 10.923], [5.398, 0.614, 11.501], [3.455, 10.267, 8.653], [9.126, 4.824, 10.45], [2.068, 0.28, 10.927], [6.698, 5.622, 6.458], [3.082, 10.198, 5.496], [0.586, 0.414, 10.286], [2.336, 0.606, 7.829], [6.028, 10.348, 12.757], [7.866, 4.524, 6.111], [9.94, 0.481, 12.932], [9.377, 0.523, 6.664], [7.292, 7.122, 6.102], [1.704, 3.716, 6.215], [3.676, 7.601, 5.362], [1.979, 0.696, 6.234], [7.389, 0.689, 13.054], [6.309, 6.305, 12.384], [3.804, 6.419, 7.542], [4.608, 0.813, 9.176], [0.694, 10.116, 13.434], [5.164, 3.207, 10.713], [8.884, 2.026, 6.212], [8.414, 7.812, 9.079], [9.402, 3.874, 8.121], [4.685, 5.792, 8.733], [0.396, 0.261, 6.087], [1.437, 3.837, 10.747], [2.846, 5.812, 14.554], [2.661, 4.949, 5.652], [9.754, 5.168, 9.026], [0.123, 4.007, 5.854], [9.872, 3.968, 12.674], [0.88, 4.396, 12.193], [4.57, 4.635, 12.766], [7.806, 7.514, 10.525], [7.172, 8.71, 6.535], [8.662, 3.787, 11.593], [0.452, 8.512, 13.331], [8.358, 9.813, 6.166], [4.127, 9.036, 6.041], [3.829, 6.07, 5.959], [2.122, 2.226, 5.658], [5.691, 4.765, 11.498], [4.607, 1.696, 10.583], [5.762, 9.239, 5.869], [9.768, 8.726, 9.2], [0.101, 6.386, 14.747], [7.375, 3.366, 18.6], [4.227, 4.095, 16.072], [3.745, 9.438, 22.963], [0.243, 5.557, 24.443], [1.992, 1.601, 24.066], [3.802, 8.245, 18.22], [7.24, 4.194, 22.973], [5.391, 5.629, 20.245], [1.993, 6.854, 24.071], [8.983, 5.604, 22.491], [7.245, 8.002, 24.498], [8.981, 0.353, 22.48], [0.243, 7.999, 24.494], [3.727, 9.736, 20.927], [0.242, 4.191, 22.968], [7.167, 9.838, 20.836], [1.79, 1.434, 18.474], [5.088, 4.163, 18.66], [5.496, 8.323, 22.682], [7.014, 4.797, 17.091], [1.992, 5.603, 22.488], [8.829, 7.204, 18.71], [0.129, 8.43, 18.819], [7.24, 2.749, 24.495], [7.242, 9.44, 22.963], [8.989, 3.077, 22.679], [9.025, 5.797, 20.24], [8.992, 8.324, 22.679], [0.242, 9.439, 22.964], [7.237, 0.307, 24.437], [0.186, 4.393, 20.821], [7.233, 8.433, 19.201], [0.324, 9.623, 20.777], [8.988, 1.603, 24.065], [5.491, 3.077, 22.682], [2.068, 0.292, 20.265], [5.494, 5.606, 22.489], [3.764, 1.644, 19.905], [5.368, 9.542, 18.844], [0.186, 3.048, 19.096], [0.675, 7.225, 17.278], [3.744, 0.304, 24.436], [1.994, 3.074, 22.676], [0.243, 2.747, 24.488], [9.201, 0.511, 20.472], [5.49, 0.354, 22.478], [3.743, 7.998, 24.493], [7.153, 4.376, 20.528], [1.993, 8.324, 22.679], [7.112, 6.913, 20.559], [5.494, 6.853, 24.076], [10.312, 2.322, 17.133], [3.492, 2.72, 18.133], [5.491, 1.6, 24.066], [9.174, 4.505, 18.706], [2.17, 9.13, 18.951], [0.235, 0.306, 24.436], [5.312, 0.4, 20.408], [7.733, 1.994, 17.085], [2.063, 5.538, 20.378], [8.934, 9.632, 19.12], [2.712, 1.77, 16.259], [4.811, 1.351, 17.273], [7.24, 5.557, 24.453], [8.992, 6.854, 24.075], [3.74, 2.746, 24.495], [3.743, 4.19, 22.97], [1.99, 0.351, 22.483], [3.56, 6.83, 19.828], [3.743, 5.556, 24.445], [0.426, 6.825, 20.148], [7.332, 9.247, 17.232], [1.074, 0.159, 14.884], [1.356, 4.436, 16.516], [8.405, 6.835, 16.123], [0.471, 1.616, 20.555], [5.281, 5.542, 16.858], [4.769, 10.09, 13.768], [4.269, 7.535, 13.423], [3.799, 4.546, 20.962], [8.821, 2.21, 19.567], [6.434, 1.518, 19.176], [8.736, 2.22, 11.258], [1.864, 3.716, 13.291], [5.77, 6.572, 15.456], [0.248, 9.956, 17.404], [6.135, 0.5, 15.521], [4.07, 2.146, 14.181], [5.659, 6.907, 18.366], [6.656, 0.54, 17.333], [3.536, 3.935, 14.154], [0.942, 0.976, 16.679], [1.639, 6.093, 16.071], [2.072, 4.04, 18.988], [3.699, 9.486, 16.384], [4.224, 0.581, 15.476]]}, "run_times": ["melt and quench of 2 cells with the learned potential PET-MAD, 64 runs (169 atoms): 2,035 to 5,130 s each on 4 vCPUs (AMD EPYC, Intel Xeon).", "r²SCAN relaxation, 128 runs (169 atoms): 124 to 1,449 s each on 16 vCPUs (AMD EPYC, Intel Xeon).", "HSE06 single point, 4 runs (169 atoms): 440 to 736 s each on 16 vCPUs (AMD EPYC, Intel Xeon)."]}